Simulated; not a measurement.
{"formula": "PbO", "space_group": "Pnma", "property": "large polarons", "method": {"name": "r²SCAN+rVV10, by Fröhlich's model and Feynman's solution of it, from the band masses, the Born charges and the vibrations at Γ, with the response to a field in r²SCAN", "program": "dft", "known_error": "In our tests on six simple semiconductors and halides, the electrons' coupling lay within 20% of the value that follows from measurements in five (listed by Devreese, arXiv:cond-mat/0004497) and was half of it in CuCl (whose measured phonon we took from memory), and holes, edges of d or f bands and compounds of Pb, Bi or Po weren't tested."}, "notes": ["Spin–orbit coupling is left out. Where an edge is made of the levels of Pb, other than s levels, it can change that carrier's mass severalfold, and the other values change with the mass.", "Masses are in electron masses, at the polar phonons' energy from each band edge, and α is the Fröhlich coupling. The model leaves out short-range forces, which can trap a carrier whatever its α.", "Here k is in the reciprocal vectors of the cell that is given.", "The remaining notes are on the crystal's structure and ground state.", "The gap in r²SCAN+rVV10 is typically 20 to 30% too narrow, by our tests.", "With spin–orbit coupling a gap in r²SCAN+rVV10 is usually too narrow, so it needn't be nearer the real one than the gap without."], "caution": "Some of these results are doubtful; see the notes after them.", "structure": {"cell": {"a": 12.053, "b": 3.495, "c": 3.567}, "sites": [["Pb", "4c", 0.1353, 0.25, 0.2416], ["O", "4c", 0.3175, 0.25, 0.1539]], "relaxed_in": "r²SCAN+rVV10", "starting_structure": "a calculated one from the Open Quantum Materials Database"}, "values": {"electron_frohlich_coupling": 1.13, "electron_polaron_binding_meV": 53, "electron_polaron_mass_m_e": 0.38, "hole_frohlich_coupling": 2.74, "hole_polaron_binding_meV": 132, "hole_polaron_mass_m_e": 3.2, "mean_longitudinal_polar_phonon_meV": 46}, "ground_state": {"method": "r²SCAN+rVV10", "program": "dft", "energy_above_hull_meV_per_atom": 35, "magnetic_order": "none"}, "notes_on_the_results": {"notes": ["ε∞ is 6.65 and ε₀ is 34.7, and 1/ε∞ − 1/ε₀, as a mean over directions, is 0.116. The longitudinal polar modes that screen most lie between 32 and 64 meV.", "Electrons, at a point near k = (0, 0, 0.39): the conductivity mass is 0.31, and α uses ⟨√m⟩² = 0.32. Summed over the polar modes, α is 1.13, and with a mean phonon of 46 meV the length √(ħ/2mω) is 16.1 Å. The polaron is bound by 52.9 meV, and its mass is 0.38. Another valley at a point near k = (0, 0.39, 0), 0.05 eV further from the gap, is left out.", "Holes, at Γ: the conductivity mass is 1.8, and α uses ⟨√m⟩² = 1.8. Summed over the polar modes, α is 2.74, and with a mean phonon of 46 meV the length √(ħ/2mω) is 6.7 Å. The polaron is bound by 132 meV, and its mass is 3.2.", "The lowest vibration at Γ, at 16 cm⁻¹, is too near zero to tell whether the crystal would distort.", "The remaining notes are on the crystal's structure and ground state.", "The crystal lies 35 meV per atom above another structure of this formula, a measured one (COD 9012701) in space group P4/nmm."]}, "run_times": {"this_property": ["r²SCAN+rVV10 finite-difference Γ-point phonons with their ground state (8 atoms, 112 k-points): 18 s on 16 vCPUs (AMD EPYC).", "r²SCAN DFPT permittivity and Born charges with their ground state (8 atoms, 112 k-points, further k-points of its own for the field's response): 29 s on 16 vCPUs (AMD EPYC).", "r²SCAN+rVV10 single point with band energies, 5 runs (8 atoms, 80 k-points): from 7 s (bands at 1 k-point) to 10 s (bands at 56 k-points) on 4 vCPUs (AMD EPYC), summing to 41 s.", "Together these used 15 vCPU-minutes."]}}